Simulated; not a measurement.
{"formula": "LaIr4B4", "space_group": "P4_2/n", "property": "electric field gradients and quadrupole couplings", "method": {"name": "r²SCAN", "program": "dft", "known_error": "These runs use's own PAW data, which differ from the ground state's."}, "notes": ["The gradients are for atoms at rest. Vzz is the tensor's principal value of largest size. A coupling is the size of eQVzz/h, for the isotope's tabulated quadrupole moment Q (Stone, IAEA, INDC(NDS)-0833, 2021).", "Spin–orbit coupling is left out, which can move the gradients at and beside Ir. In our tests it moved some heavy elements' by next to nothing, and Bi's in Bi₂Se₃ by over half.", "The remaining notes are on the crystal's structure and ground state.", "A real form can lie above another if it is made at high pressure or temperature. DFT can also misrank two forms, as r²SCAN puts rutile above anatase, and hcp Co above bcc."], "caution": "Some of these results are doubtful; see the notes after them.", "values": {"sites": {"La": {"Vzz_1e21_V_per_m2": 13.4, "asymmetry": 0.0, "isotope": "139La", "quadrupole_coupling_size_MHz": 66.7, "highest_NQR_line_MHz": 14.3}, "Ir": {"Vzz_1e21_V_per_m2": -12.2, "asymmetry": 0.63, "Vzz_axis": "towards a neighbouring B", "isotope": "191Ir", "quadrupole_coupling_size_MHz": 242, "highest_NQR_line_MHz": 128}, "B": {"Vzz_1e21_V_per_m2": 1.19, "asymmetry": 0.8, "isotope": "11B", "quadrupole_coupling_size_MHz": 1.17, "highest_NQR_line_MHz": 0.645}}}, "structure": {"origin_choice": 2, "cell": {"a": 7.717, "c": 3.96}, "sites": [["La", "2a", 0.25, 0.25, 0.25], ["Ir", "8g", 0.0909, 0.6408, 0.1438], ["B", "8g", 0.0296, 0.9082, 0.1445]], "relaxed_in": "r²SCAN", "starting_structure": "a measured one from the Crystallography Open Database"}, "ground_state": {"method": "r²SCAN", "program": "dft", "energy_above_hull_meV_per_atom": 10, "magnetic_order": "none"}, "notes_on_the_results": {"notes": ["By Löwdin's projections in the DFT code, Ir's d orbitals hold 7.83 electrons, and dxy + dx²−y² − (dxz + dyz)/2 − dz² is +0.10, with z along the axis of Vzz. These counts move charge from anions to cations, so they compare only between sites with like neighbours, and to about 0.03 electron. A positive imbalance makes Vzz more positive, but uneven p orbitals, which aren't counted, often outweigh it.", "The gradient at Ir is less sure than the known error says.", "At La and B, a coarser mesh of k-points may change the gradient by up to a quarter, or by 0.04 × 10²¹ V/m² where it is small.", "The remaining notes are on the crystal's structure and ground state.", "The crystal lies 10 meV per atom above another structure of this formula, one from our own calculations in space group P-1."]}, "run_times": {"this_property": ["r²SCAN single point with electric field gradients (18 atoms, 784 k-points): 74 s on 4 vCPUs (Intel Xeon).", "r²SCAN single point with electric field gradients on a coarser k-mesh as a check (18 atoms, 400 k-points): 40 s on 4 vCPUs (Intel Xeon).", "r²SCAN single point (18 atoms, 400 k-points): 12 s on 16 vCPUs (AMD EPYC).", "Together these used 11 vCPU-minutes."]}}